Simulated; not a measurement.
{"formula": "LaNiRhP2", "space_group": "P4/nmm", "property": "optical response and colour of a metal", "method": {"name": "r²SCAN", "program": "dft", "known_error": "In our tests on 21 metals, its reflectance near 633 nm missed the measured one by 4 percentage points in the median, but by 19 to 28 in copper, TiN and AuAl₂, and in an earlier test by 38 in VN."}, "notes": ["The spectrum is that of independent particles, without local fields or spin–orbit coupling. The free electrons' damping isn't calculated, but taken as 0.1 eV. The transitions between bands are smeared by 0.1 eV, and their lifetimes, which would smooth peaks and dips, are left out.", "A reflectance is a flat surface's at normal incidence, and the colour is that of its mirror reflection in daylight. They and ε are means over polarisations. The film is free-standing and has that mean ε, and the sunlight is AM1.5G. The sphere is far smaller than the wavelength, and a value for a range is a mean over photon energy. The dip is the lowest clear local minimum from 390 to 750 nm, and its place is only rough.", "r²SCAN misplaces the f levels of La, so the transitions from or to them are unreliable.", "The lowest plasmon is taken as the first energy at which ε₁ rises through zero with an ε₂ under 2, or under 5 if that zero is sharp. The strongest peak of energy loss can lie far higher. Over 8 eV ε₁ often grazes zero, so the plasmon can be many eV wide, and another zero could have counted. Its energy hasn't been tested against measurement."], "structure": {"origin_choice": 2, "cell": {"a": 4.113, "c": 9.481}, "sites": [["La", "2c", 0.25, 0.25, 0.2617], ["Ni", "2c", 0.25, 0.25, 0.6083], ["Rh", "2a", 0.75, 0.25, 0], ["P", "2b", 0.75, 0.25, 0.5], ["P", "2c", 0.25, 0.25, 0.8585]], "relaxed_in": "r²SCAN", "starting_structure": "a calculated one from the Open Quantum Materials Database"}, "values": {"unscreened_plasma_energy_of_free_electrons_eV": 2.39, "least_unscreened_plasma_energy_over_polarisations_eV": 2.27, "polarisation_of_plasmon_and_onset": "none, as they are those of the mean ε", "lowest_plasmon_eV": 16.6, "interband_onset_eV": null, "reflectance_percent": {"450 nm": 45, "550 nm": 53, "633 nm": 50, "650 nm": 49}, "permittivity_at_633_nm": {"ε1": 8.1, "ε2": 20}, "dip_in_reflectance": {"wavelength_nm": 720, "reflectance_percent": 47}, "interband_ε2": {"0.5 eV": 44, "0.75 eV": 40, "1 eV": 37, "1.25 eV": 22, "1.5 eV": 18, "2 eV": 21, "3 eV": 15, "5 eV": 11}, "colour_CIELAB": {"L*": 76, "a*": -2, "b*": 6, "C*": 6}, "sunlight_absorbed_by_an_opaque_piece_percent": 48, "daylight_through_a_10_nm_film_percent": 23, "width_of_hyperbolic_range_eV": 0.0, "absorption_of_a_small_sphere_in_water_um2_per_um3": {"400 to 700 nm": 14, "700 to 1350 nm": 5.9}, "mean_interband_ε2_from_800_to_2500_nm": 31}, "ground_state": {"method": "r²SCAN", "program": "dft", "energy_above_hull_meV_per_atom": 5, "magnetic_order": "none"}, "notes_on_the_results": {"notes": ["The free electrons' plasma energy is 2.39 eV (2.4 across c and 2.3 along c). The mean ε₁ first rises through zero at 0.55 eV, but with an ε₂ of 43 that is too damped to count as a plasmon. The lowest zero that is sharp, or has little loss, is the plasmon at 16.60 eV.", "Up to 8 eV, the mean ε₂ of the transitions between bands has local peaks of 21 at 2.1 eV, 12 at 4.9 eV and 7.9 at 7.4 eV. It is already over 1 at 0.3 eV, the lowest energy that is looked at, so no onset is given. A clear window, in which it stays under 1 just above the plasmon, is looked for only where the plasmon lies under 5 eV.", "At 633 nm, depending on the polarisation, it reflects 51% across c and 48% along c, a contrast of 2 points by the unrounded values.", "The absorption of a small sphere of it in water has no strong, clear peak between 0.5 and 5 eV, but rises to 44 μm² per μm³ by 5 eV. The sphere's plasmon needs ε₁ near −3.5 and a small ε₂.", "From 0.46 eV to 0.95 eV, ε₁ is negative for one polarisation and positive for another, and that is the widest of several such stretches. But to count as hyperbolic it has to be larger in size than ε₂ in both, and no such range is 0.05 eV wide. Within that stretch it comes nearest at 0.50 eV, where ε is −13 + 58i across c and 7.6 + 29i along c."]}, "run_times": {"this_property": ["r²SCAN single point with independent-particle optics (10 atoms, 384 k-points, 192-point k-mesh for the optics, 151 bands, k·p interpolation between the k-points): 87 s on 4 vCPUs (AMD EPYC)."]}}